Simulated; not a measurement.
{"subject": "A step of wet etching: the Si–Si bond of Si(SiH₃)(OH)F–SiH₃, attacked in water by OH⁻, with 3 further water molecules", "context": "The cluster is a free molecule that stands for one site of silicon, with no lattice to hold it. The etchant is met in TMAH, KOH and ammonia baths. Clusters and etchants are crossed systematically, so this needn't be a workable etch, and one step's rate isn't a film's etch rate.", "cluster_smiles": "O[Si:1](F)([SiH3])[SiH3:2]", "etchant_smiles": "[OH-:3]", "numbered_atoms": "1 is the centre, 2 leaves it, and 3 or an atom like it attacks. Protons on N, O, S and halogens are free to move, so the names are of the starting forms.", "total_charge": -1, "method": {"search": "A learned potential (OrbMol-v2), with a correction for the solvent that we fitted to DFT, searched at random for the complexes, intermediates and saddles, with protons passing directly or by way of the other molecules. It kept only paths on which the named etchant breaks the named bond, though a water may bind the centre too, and which leave the cluster's other bonds whole. So an attack by another of the molecules, on another bond or on a capping group may be faster. Most of that search ran on a quicker network that we taught to copy the potential, which then refined the lowest. All structures are closed shells, so no path by way of radicals, or of the solid's own electrons and holes, was searched.", "structures_and_vibrations": "B3LYP-D4 in PySCF, in a C-PCM continuum of water with SMD's radii (but at least 2 Å for metals), then converged the lowest candidates, followed each saddle downhill to both its ends by relaxations in short steps, and gave the vibrations, by differences of its forces. Its basis is def2-SVP on H to F, and def2-TZVP on heavier atoms without the main groups' f functions, with diffuse functions on N, chalcogens and halogens. Every structure, vibration and energy here is from DFT or beyond. ", "energies": "Final energies are single points by PySCF, in the def2-TZVPD basis with density fitting, in SMD's continuum of water at 25 °C, with SMD18's radii for Br and I and at least 2 Å for each metal. Elements past Kr have def2's scalar-relativistic core potentials, and there is no other relativity, no spin–orbit coupling and no counterpoise correction. The second continuum is C-PCM, with 1.2 times the van der Waals radii (1.32 Å for H, and at least 2.4 Å for metals) and no surface tensions. The values in a vacuum are on the same structures. There most ions with two or more negative charges don't bind their last electrons, which only the basis holds in. CCSD(T) is a composite estimate of its basis limit in a vacuum, with ωB97M-V's solvation energy added: Hartree–Fock in quadruple zeta, MP2's correlation extrapolated from triple and quadruple zeta (both by PySCF), and Psi4's DLPNO-CCSD(T) less its local MP2 in triple zeta, with its normal cut-offs, but for a tight one on pairs and looser ones on triples. The bases are jun-cc-pV(n+d)Z for H, B to F and Al to Cl, cc-pwCVnZ for the d block, and aug-cc-pwCVnZ less its highest diffuse shell for the heavier p block, with core potentials from Cu on. The d block's outer cores and the heavier p block's d shells are correlated, and other cores are frozen. On 14 small reactions of ours, the local approximation was 0.014 eV (0.6% of their mean size) from canonical CCSD(T) on average, and at most 0.04 eV (3%), and bound every complex a little too weakly.", "charges_and_bond_orders": "Charges, Wiberg's bond orders (both in intrinsic atomic orbitals) and frontier levels are ωB97M-V's in SMD. Atoms are numbered by their lines in that point's own structure, and angles are in degrees.", "free_energies": "A free energy adds to each method's energy the zero-point and thermal terms of a rigid rotor and harmonic oscillator, with Grimme's free-rotor entropy for soft modes, at 1 mol/L. Each state is the lowest arrangement that was found for it, with no symmetry number or entropy of conformers, so values are for one bond. Changes of conformer and of hydrogen bonds, the moves of protons away from an intermediate's centre or within the reactants' and products' complexes, and a metal's uptake of water are all taken to be fast.", "barriers_and_rates": "The barrier is the largest rise in free energy along the path, from the separate reactants, their complex, or any intermediate that is reached before that rise's top. B3LYP-D4, with estimated thermal terms, judges which minima off the path are so reached. But where such a minimum seemed deep enough to raise the barrier, and its way in lay within about 30 kJ/mol of that top, ωB97M-V at 25 °C settles it for all methods. Every method's barrier is along the path that is lowest by ωB97M-V, which needn't be its own lowest. Rates are Eyring's, with no tunnelling or recrossing. The continuum is that of pure water at 25 °C at every temperature, which is a rough stand-in for a hot or concentrated bath, and its own entropy is counted in the energy. Bringing molecules together costs a gas's entropy here, so a barrier from the separate reactants probably grows too fast with temperature, by roughly 15 kJ/mol in 100 K, and these rates give no reliable activation energy."}, "known_errors": "These calculations missed their check against measurements, in every method. On 31 measured rates of molecules in water, ωB97M-V's barriers are 13 kJ/mol (17%) off on average, which is over a hundredfold in rate. It orders 49 of 53 clearly different pairs of molecules' rates rightly, but its differences are about as far off as the measured ones are large. Against 19 etch rates of Si, Ge and their compounds, each taken as one site's barrier, it's 27 kJ/mol (30%) off, and orders only 16 of 21 clear pairs rightly, so it doesn't predict selectivities. Its 22 activation energies are 30 kJ/mol (51%) too low on average. No molecule tested an oxidation, fluoride's attack on Si, or any bond of Si or Ge but Si–O, and nothing tested HfO₂, ZrO₂, a low-k film or any III–V compound but AlN. For Si–Si and Si–H bonds, ωB97M-V's barriers are 4 kJ/mol (5%) off on average against five etch rates of silicon, in baths with no oxidant. Water's own path also runs in such a bath, so a barrier above water's doesn't mean that this etchant slows the step. In our own tests, three new searches in place of the one, with an earlier and less thorough way of following them up, moved 102 barriers by 4 kJ/mol (6%) on average, 13 of them by over 10, and by at most 26. Converging and vibrating the structures again in a triple-zeta basis on every atom moved 21 smaller cases' barriers by 1.2 kJ/mol (1.4%) on average, and by at most 4. The forces leave out the grid's response. Adding it, on a finer grid, moved 34 structures' free energies by 0.3 kJ/mol on average (0.4% of a typical barrier), and by at most 3.", "separate_reactants": {"about": "The zero of every level is the cluster alone at 1 mol/L, and the etchant together with its waters at 1 mol/L, each in the continuum.", "cluster": {"centre": "Si2", "centre's_charge": 1.12, "centre's_neighbours": [{"atoms": "Si2–Si5", "group": "SiH₃, which leaves", "length_ang": 2.352, "bond_order": 0.94, "charge": 0.35}, {"atoms": "Si2–O1", "group": "OH", "length_ang": 1.651, "bond_order": 0.79, "charge": -0.9, "hydrogen_bonds_accepted": 0, "angle_from_the_leaving_atom": 106}, {"atoms": "Si2–F3", "group": "F", "length_ang": 1.642, "bond_order": 0.59, "charge": -0.6, "hydrogen_bonds_accepted": 0, "angle_from_the_leaving_atom": 107}, {"atoms": "Si2–Si4", "group": "SiH₃", "length_ang": 2.356, "bond_order": 0.93, "charge": 0.33, "angle_from_the_leaving_atom": 118}], "highest_filled_eV": -9.457, "lowest_empty_eV": 0.825}, "etchant_with_its_waters": {"molecules": "OH⁻ + 3 H₂O", "highest_filled_eV": -9.85}}, "mechanism": "associative: the centre takes a new group, and the bond breaks afterwards", "lowest_path_found": [{"point": "the reactants' complex", "molecules": "Si₃H₆OF⁻ + 4 H₂O", "free_energy_at_25_C_kJ_per_mol": {"ωB97M-V": -25.3, "PBE0-D3(BJ)": -25.7, "r²SCAN-D4": -30.1, "LC-ωPBE-D3(BJ)": -20.6, "CCSD(T)": -28.2, "ωB97M-V in C-PCM": -28.0}, "energy_without_thermal_terms_by_ωB97M-V_kJ_per_mol": -88.6, "centre": "Si2", "centre's_charge": 1.14, "centre's_neighbours": [{"atoms": "Si2–Si5", "group": "SiH₃, which leaves", "length_ang": 2.365, "bond_order": 0.91, "charge": 0.29}, {"atoms": "Si2–O1", "group": "O", "length_ang": 1.595, "bond_order": 0.96, "charge": -1.02, "hydrogen_bonds_accepted": 3, "angle_from_the_leaving_atom": 112}, {"atoms": "Si2–F3", "group": "F", "length_ang": 1.658, "bond_order": 0.56, "charge": -0.61, "hydrogen_bonds_accepted": 0, "angle_from_the_leaving_atom": 104}, {"atoms": "Si2–Si4", "group": "SiH₃", "length_ang": 2.365, "bond_order": 0.91, "charge": 0.29, "angle_from_the_leaving_atom": 113}]}, {"point": "saddle 1", "what": "Between the two ends of its descents, Si2–O6 forms, H10 moves from O8 to O1 and H20 moves from O6 to O8.", "unstable_mode_per_cm": "816i", "that_mode_mostly_changes": ["O6–H20", "O8–H20"], "free_energy_at_25_C_kJ_per_mol": {"ωB97M-V": 17.5, "PBE0-D3(BJ)": 17.5, "r²SCAN-D4": 8.7, "LC-ωPBE-D3(BJ)": 22.3, "CCSD(T)": 24.7, "ωB97M-V in C-PCM": 8.9}, "energy_without_thermal_terms_by_ωB97M-V_kJ_per_mol": -45.9, "centre": "Si2", "centre's_charge": 1.14, "centre's_neighbours": [{"atoms": "Si2–Si5", "group": "SiH₃, which leaves", "length_ang": 2.352, "bond_order": 0.92, "charge": 0.31}, {"atoms": "Si2–O1", "group": "OH", "length_ang": 1.648, "bond_order": 0.78, "charge": -0.94, "hydrogen_bonds_accepted": 0, "angle_from_the_leaving_atom": 114}, {"atoms": "Si2–F3", "group": "F", "length_ang": 1.664, "bond_order": 0.55, "charge": -0.62, "hydrogen_bonds_accepted": 0, "angle_from_the_leaving_atom": 104}, {"atoms": "Si2–Si4", "group": "SiH₃", "length_ang": 2.347, "bond_order": 0.92, "charge": 0.33, "angle_from_the_leaving_atom": 117}, {"atoms": "Si2–O6", "group": "OH", "length_ang": 2.654, "bond_order": 0.11, "charge": -0.84, "hydrogen_bonds_accepted": 2, "angle_from_the_leaving_atom": 77}], "other_changing_bonds": [{"atoms": "O6–H20", "length_ang": 1.232, "bond_order": 0.41}, {"atoms": "O8–H20", "length_ang": 1.193, "bond_order": 0.45}]}, {"point": "intermediate 1", "what": "an adduct", "molecules": "Si₃H₈O₂F⁻ + 3 H₂O", "free_energy_at_25_C_kJ_per_mol": {"ωB97M-V": -27.8, "PBE0-D3(BJ)": -18.4, "r²SCAN-D4": -22.0, "LC-ωPBE-D3(BJ)": -21.9, "CCSD(T)": -21.5, "ωB97M-V in C-PCM": -30.8}, "energy_without_thermal_terms_by_ωB97M-V_kJ_per_mol": -99.7, "centre": "Si2", "centre's_charge": 1.15, "centre's_neighbours": [{"atoms": "Si2–Si5", "group": "SiH₃, which leaves", "length_ang": 2.361, "bond_order": 0.9, "charge": 0.29}, {"atoms": "Si2–O1", "group": "OH", "length_ang": 1.706, "bond_order": 0.67, "charge": -0.88, "hydrogen_bonds_accepted": 1, "angle_from_the_leaving_atom": 118}, {"atoms": "Si2–F3", "group": "F", "length_ang": 1.81, "bond_order": 0.4, "charge": -0.68, "hydrogen_bonds_accepted": 0, "angle_from_the_leaving_atom": 87}, {"atoms": "Si2–Si4", "group": "SiH₃", "length_ang": 2.359, "bond_order": 0.9, "charge": 0.29, "angle_from_the_leaving_atom": 122}, {"atoms": "Si2–O8", "group": "OH", "length_ang": 1.802, "bond_order": 0.52, "charge": -0.87, "hydrogen_bonds_accepted": 2, "angle_from_the_leaving_atom": 95}], "imaginary_modes_counted_as_real_per_cm": ["15i"]}, {"point": "saddle 2", "what": "Between the two ends of its descents, Si2–Si5 breaks.", "unstable_mode_per_cm": "58i", "that_mode_mostly_changes": ["Si2–Si5"], "free_energy_at_25_C_kJ_per_mol": {"ωB97M-V": -11.7, "PBE0-D3(BJ)": -4.2, "r²SCAN-D4": -7.1, "LC-ωPBE-D3(BJ)": 10.3, "CCSD(T)": -3.3, "ωB97M-V in C-PCM": -20.3}, "energy_without_thermal_terms_by_ωB97M-V_kJ_per_mol": -82.6, "centre": "Si2", "centre's_charge": 1.5, "centre's_neighbours": [{"atoms": "Si2–Si5", "group": "SiH₃, which leaves", "length_ang": 3.214, "bond_order": 0.24, "charge": -0.23}, {"atoms": "Si2–O1", "group": "OH", "length_ang": 1.66, "bond_order": 0.73, "charge": -0.91, "hydrogen_bonds_accepted": 0, "angle_from_the_leaving_atom": 81}, {"atoms": "Si2–F3", "group": "F", "length_ang": 1.658, "bond_order": 0.54, "charge": -0.62, "hydrogen_bonds_accepted": 0, "angle_from_the_leaving_atom": 175}, {"atoms": "Si2–Si4", "group": "SiH₃", "length_ang": 2.324, "bond_order": 0.92, "charge": 0.29, "angle_from_the_leaving_atom": 75}, {"atoms": "Si2–O9", "group": "OH", "length_ang": 1.648, "bond_order": 0.74, "charge": -0.9, "hydrogen_bonds_accepted": 1, "angle_from_the_leaving_atom": 88}]}, {"point": "intermediate 2", "what": "an intermediate with the bond broken and a new group on the centre", "molecules": "Si₂H₅O₂F + SiH₃⁻ + 3 H₂O", "free_energy_at_25_C_kJ_per_mol": {"ωB97M-V": -28.4, "PBE0-D3(BJ)": -22.1, "r²SCAN-D4": -28.5, "LC-ωPBE-D3(BJ)": -7.0, "CCSD(T)": -21.4, "ωB97M-V in C-PCM": -37.6}, "energy_without_thermal_terms_by_ωB97M-V_kJ_per_mol": -94.1, "centre": "Si2", "centre's_charge": 1.59, "centre's_neighbours": [{"atoms": "Si2–Si5", "group": "SiH₃, which leaves", "length_ang": 4.14, "bond_order": 0, "charge": -0.24}, {"atoms": "Si2–O1", "group": "OH", "length_ang": 1.631, "bond_order": 0.78, "charge": -0.94, "hydrogen_bonds_accepted": 0, "angle_from_the_leaving_atom": 123}, {"atoms": "Si2–F3", "group": "F", "length_ang": 1.628, "bond_order": 0.6, "charge": -0.59, "hydrogen_bonds_accepted": 0, "angle_from_the_leaving_atom": 132}, {"atoms": "Si2–Si4", "group": "SiH₃", "length_ang": 2.341, "bond_order": 0.9, "charge": 0.27, "angle_from_the_leaving_atom": 68}, {"atoms": "Si2–O8", "group": "OH", "length_ang": 1.634, "bond_order": 0.77, "charge": -0.92, "hydrogen_bonds_accepted": 1, "angle_from_the_leaving_atom": 45}]}, {"point": "saddle 3", "what": "Between the two ends of its descents, H21 moves from O8 to Si5.", "unstable_mode_per_cm": "761i", "that_mode_mostly_changes": ["Si5–H21", "O8–H21"], "free_energy_at_25_C_kJ_per_mol": {"ωB97M-V": -27.9, "PBE0-D3(BJ)": -24.9, "r²SCAN-D4": -35.8, "LC-ωPBE-D3(BJ)": -8.3, "CCSD(T)": -20.4, "ωB97M-V in C-PCM": -36.4}, "energy_without_thermal_terms_by_ωB97M-V_kJ_per_mol": -84.2, "centre": "Si2", "centre's_charge": 1.57, "centre's_neighbours": [{"atoms": "Si2–Si5", "group": "SiH₃, which leaves", "length_ang": 4.157, "bond_order": 0, "charge": -0.09}, {"atoms": "Si2–O1", "group": "OH", "length_ang": 1.636, "bond_order": 0.77, "charge": -0.95, "hydrogen_bonds_accepted": 0, "angle_from_the_leaving_atom": 79}, {"atoms": "Si2–F3", "group": "F", "length_ang": 1.635, "bond_order": 0.59, "charge": -0.6, "hydrogen_bonds_accepted": 0, "angle_from_the_leaving_atom": 101}, {"atoms": "Si2–Si4", "group": "SiH₃", "length_ang": 2.342, "bond_order": 0.9, "charge": 0.28, "angle_from_the_leaving_atom": 145}, {"atoms": "Si2–O8", "group": "OH", "length_ang": 1.617, "bond_order": 0.84, "charge": -0.96, "hydrogen_bonds_accepted": 1, "angle_from_the_leaving_atom": 40}], "other_changing_bonds": [{"atoms": "Si5–H21", "length_ang": 1.934, "bond_order": 0.44}, {"atoms": "O8–H21", "length_ang": 1.154, "bond_order": 0.47}]}, {"point": "the products' complex", "molecules": "Si₂H₄O₂F⁻ + SiH₄ + 3 H₂O", "free_energy_at_25_C_kJ_per_mol": {"ωB97M-V": -139.7, "PBE0-D3(BJ)": -118.7, "r²SCAN-D4": -133.9, "LC-ωPBE-D3(BJ)": -124.2, "CCSD(T)": -135.5, "ωB97M-V in C-PCM": -140.6}, "energy_without_thermal_terms_by_ωB97M-V_kJ_per_mol": -200.3, "centre": "Si2", "centre's_charge": 1.56, "centre's_neighbours": [{"atoms": "Si2–Si5", "group": "SiH₄, which leaves", "length_ang": 4.18, "bond_order": 0, "charge": 0.57}, {"atoms": "Si2–O1", "group": "O", "length_ang": 1.582, "bond_order": 0.99, "charge": -1.07, "hydrogen_bonds_accepted": 2}, {"atoms": "Si2–F3", "group": "F", "length_ang": 1.654, "bond_order": 0.56, "charge": -0.62, "hydrogen_bonds_accepted": 0}, {"atoms": "Si2–Si4", "group": "SiH₃", "length_ang": 2.347, "bond_order": 0.88, "charge": 0.25}, {"atoms": "Si2–O9", "group": "OH", "length_ang": 1.649, "bond_order": 0.75, "charge": -0.95, "hydrogen_bonds_accepted": 0}]}], "barrier": {"at_25_C_kJ_per_mol": {"ωB97M-V": 42.9, "PBE0-D3(BJ)": 43.2, "r²SCAN-D4": 38.8, "LC-ωPBE-D3(BJ)": 42.9, "CCSD(T)": 52.9, "ωB97M-V in C-PCM": 36.8}, "range_over_the_methods_kJ_per_mol": 16.1, "that_range_as_percent_of_ωB97M-V's_barrier": 38, "by_ωB97M-V_it_runs": "from the reactants' complex to saddle 1", "its_parts_by_ωB97M-V_kJ_per_mol": {"energy_in_a_vacuum": 37.2, "the_continuum": 5.4, "zero_point_energy": -8.2, "thermal_enthalpy": -6.4, "minus_T_times_entropy": 14.8}, "the_same_rise_by_the_structures'_B3LYP-D4_kJ_per_mol": 48.5}, "rates": [{"celsius": 25, "barrier_by_ωB97M-V_kJ_per_mol": 42.9, "log10_of_the_rate_per_second_with_1_mol_per_L_of_etchant": {"ωB97M-V": 5.3, "PBE0-D3(BJ)": 5.2, "r²SCAN-D4": 6.0, "LC-ωPBE-D3(BJ)": 5.3, "CCSD(T)": 3.5, "ωB97M-V in C-PCM": 6.3}, "log10_of_the_dilute_rate_constant_from_the_separate_reactants_by_ωB97M-V_L_per_mol_s": 9.7}, {"celsius": 80, "barrier_by_ωB97M-V_kJ_per_mol": 44.8, "log10_of_the_rate_per_second_with_1_mol_per_L_of_etchant": {"ωB97M-V": 6.2, "PBE0-D3(BJ)": 6.2, "r²SCAN-D4": 6.8, "LC-ωPBE-D3(BJ)": 6.2, "CCSD(T)": 4.8, "ωB97M-V in C-PCM": 7.1}}], "net_reaction": {"about": "That bond's reaction with the neutral reagent, between separate molecules in the continuum with no explicit water, each at 1 mol/L but for water, which is pure. Against eight measured equilibria, ωB97M-V's net reactions are 28 kJ/mol (109%) too favourable for the four in which HF replaces a borate's OH, and 6 (47%) off on average for the rest.", "smiles": "O + O[Si](F)([SiH3])[SiH3] >> O[Si](O)(F)[SiH3] + [SiH4]", "free_energy_at_25_C_kJ_per_mol": {"ωB97M-V": -129.8, "PBE0-D3(BJ)": -108.7, "r²SCAN-D4": -123.7, "LC-ωPBE-D3(BJ)": -115.6, "CCSD(T)": -125.1, "ωB97M-V in C-PCM": -134.3}, "energy_without_thermal_terms_by_ωB97M-V_kJ_per_mol": -114.5}, "starts_in_the_search": 9330, "series": ["Si(SiH₃)–SiH₃, with OH or F on the centre, in which what changes is the number of F groups on the centre", "Si(SiH₃)(OH)F–SiH₃ with each etchant"], "structures_ang": {"the separate cluster": ["O -1.925 -0.718 -0.104", "Si -0.412 -0.318 0.420", "F -0.240 -0.912 1.942", "Si 1.274 -1.347 -0.865", "Si -0.377 2.029 0.583", "H -2.116 -1.623 -0.398", "H 1.054 -2.817 -0.905", "H 1.236 -0.808 -2.249", "H 2.605 -1.066 -0.268", "H -0.542 2.619 -0.770", "H -1.482 2.493 1.462", "H 0.923 2.468 1.152"], "the reactants' complex": ["O 0.314 0.113 -0.062", "Si -0.504 1.286 0.645", "F 0.456 2.627 0.814", "Si -1.132 0.733 2.857", "Si -2.323 2.027 -0.674", "O 1.042 -2.153 1.086", "O -0.217 -0.911 -2.440", "O 1.504 -2.995 -1.582", "O 2.859 0.329 -0.921", "H 0.764 -1.265 0.712", "H 0.060 0.396 3.686", "H -1.854 1.850 3.528", "H -2.036 -0.450 2.855", "H -3.040 3.171 -0.046", "H -3.306 0.923 -0.856", "H -1.867 2.459 -2.025", "H 1.850 -1.970 1.587", "H 0.181 -0.321 -3.096", "H -0.047 -0.466 -1.558", "H 0.929 -2.315 -1.997", "H 1.421 -2.799 -0.623", "H 3.023 -0.549 -1.295", "H 1.922 0.281 -0.594"], "saddle 1": ["O 1.552 0.768 1.331", "Si 1.938 0.196 -0.165", "F 3.526 0.684 -0.254", "Si 0.931 1.316 -1.964", "Si 2.065 -2.150 -0.285", "O -0.611 -0.543 -0.212", "O -2.793 0.873 -0.810", "O -0.719 -0.238 2.181", "O -3.063 1.164 2.002", "H 0.717 0.410 1.764", "H 0.404 0.355 -2.968", "H 1.910 2.192 -2.675", "H -0.180 2.194 -1.510", "H 3.474 -2.638 -0.285", "H 1.373 -2.776 0.874", "H 1.422 -2.648 -1.532", "H -0.800 -1.448 -0.499", "H -2.500 1.691 -1.237", "H -1.949 0.353 -0.645", "H -0.723 -0.486 1.014", "H -0.639 -1.074 2.662", "H -3.096 1.156 1.021", "H -2.239 0.648 2.191"], "intermediate 1": ["O 1.284 0.730 -1.589", "Si 0.017 0.924 -0.464", "F -0.771 2.100 -1.592", "Si -1.966 -0.334 -0.686", "Si 0.183 2.709 1.072", "O -0.666 -0.742 2.935", "O 1.429 -1.885 -2.620", "O 0.754 -0.306 0.627", "O 0.900 -2.928 -0.049", "H 1.193 1.332 -2.343", "H -3.131 0.426 -0.143", "H -2.273 -0.581 -2.127", "H -1.985 -1.666 -0.014", "H 0.699 3.959 0.439", "H -1.160 3.052 1.628", "H 1.058 2.434 2.252", "H -0.555 0.060 3.467", "H 1.412 -0.951 -2.315", "H 1.238 -2.387 -1.797", "H 1.656 -0.095 0.916", "H -0.141 -0.571 2.115", "H 0.813 -1.980 0.236", "H 0.012 -3.300 0.053"], "saddle 2": ["O 2.773 -1.354 -0.888", "Si 1.856 -0.125 -0.253", "F 2.917 1.095 -0.623", "Si 1.616 0.068 2.050", "Si 0.000 -2.602 0.611", "O -0.355 2.967 -0.826", "O -1.915 -0.500 -1.342", "O -2.925 1.994 -0.774", "O 0.605 0.404 -1.186", "H 2.364 -2.222 -0.747", "H 2.243 1.309 2.611", "H 0.178 0.108 2.419", "H 2.261 -1.084 2.730", "H -0.198 -3.789 -0.327", "H 0.139 -3.383 1.909", "H -1.474 -2.230 0.766", "H -0.162 3.514 -1.602", "H -0.283 -0.048 -1.208", "H -2.044 -1.092 -0.580", "H -2.039 2.435 -0.762", "H -3.268 2.091 0.128", "H -2.367 0.346 -1.098", "H 0.077 2.099 -1.008"], "intermediate 2": ["O 1.486 1.317 -1.614", "Si 1.944 0.170 -0.548", "F 3.448 -0.202 -1.049", "Si 2.041 0.955 1.656", "Si -0.726 -1.832 1.902", "O -0.818 2.504 -1.026", "O -1.072 -1.217 -2.441", "O 1.065 -1.200 -0.685", "O -2.424 0.351 -0.623", "H -1.210 3.014 -1.752", "H 2.580 -0.080 2.574", "H 0.682 1.349 2.107", "H 2.924 2.151 1.716", "H -1.459 -3.142 2.164", "H -1.961 -0.926 1.887", "H -0.300 -1.539 3.333", "H -1.452 1.757 -0.860", "H -0.257 -1.282 -1.891", "H -1.386 -2.129 -2.534", "H 0.619 1.788 -1.445", "H 0.532 -1.487 0.166", "H -2.020 -0.266 -1.281", "H -2.233 -0.056 0.242"], "saddle 3": ["O 1.580 1.094 1.095", "Si 1.923 -0.027 -0.047", "F 3.295 -0.696 0.537", "Si 2.419 0.919 -2.132", "Si -0.933 -2.055 2.191", "O -0.685 2.465 0.806", "O -1.278 -0.648 -1.902", "O 0.795 -1.174 -0.209", "O -2.576 0.610 0.170", "H -0.618 3.068 0.049", "H 3.604 1.815 -2.052", "H 1.258 1.723 -2.597", "H 2.695 -0.134 -3.145", "H -1.492 -3.458 2.332", "H -2.235 -1.271 2.310", "H -0.404 -1.844 3.596", "H -1.398 1.818 0.558", "H -0.499 -0.915 -1.353", "H -1.676 -1.479 -2.201", "H 0.735 1.618 0.993", "H 0.184 -1.533 0.702", "H -2.183 0.135 -0.605", "H -2.512 -0.032 0.901"], "the products' complex": ["O 1.320 -0.088 -0.395", "Si 0.405 -0.079 -1.686", "F 1.340 0.062 -3.044", "Si -0.796 -2.064 -2.045", "Si -1.454 -0.341 2.049", "O -0.455 3.163 0.037", "O 1.979 -2.376 0.765", "O 1.733 1.989 1.115", "O -0.646 1.185 -1.813", "H -1.940 0.204 0.761", "H -1.668 -1.978 -3.251", "H 0.119 -3.223 -2.243", "H -1.672 -2.380 -0.885", "H -0.848 -1.676 1.836", "H -0.450 0.576 2.639", "H -2.598 -0.473 2.987", "H 0.362 2.835 0.500", "H 1.205 -2.625 1.291", "H 1.716 -1.513 0.328", "H 1.593 1.161 0.547", "H 1.542 1.708 2.022", "H -0.588 1.924 -1.151", "H -0.198 4.008 -0.363"]}, "run_times": ["search by a learned potential (OrbMol-v2) plus a model of solvation, 3 runs (11 to 23 atoms): 73 to 1,641 s each on 16 vCPUs (AMD EPYC, Intel Xeon).", "convergence of saddles, with the descents to their ends, by B3LYP-D4 in C-PCM water, in PySCF, 4 runs (23 atoms): 537 to 729 s each on 8 vCPUs (AMD EPYC).", "relaxation of the lowest candidates by B3LYP-D4 in C-PCM water, in PySCF, 4 runs (23 atoms): 304 to 360 s each on 8 vCPUs (AMD EPYC, Intel Xeon).", "vibrations by B3LYP-D4 in C-PCM water, in PySCF, 8 runs (23 atoms): 434 to 789 s each on 16 vCPUs (AMD EPYC, Intel Xeon).", "def2-TZVPD single points in PySCF, in four functionals in SMD water, and in ωB97M-V also in C-PCM and a vacuum, 13 runs (3 to 23 atoms): 18 to 683 s each on 4 vCPUs (AMD EPYC).", "relaxation of the lowest candidates by B3LYP-D4 in C-PCM water, in PySCF, 5 runs (3 to 12 atoms): 15 to 141 s each on 4 vCPUs (AMD EPYC).", "vibrations by B3LYP-D4 in C-PCM water, in PySCF, 5 runs (3 to 12 atoms): 7 to 212 s each on 4 vCPUs (AMD EPYC).", "search by a learned potential (OrbMol-v2) plus a model of solvation, 3 runs (3 to 10 atoms): 10 to 263 s each on 4 vCPUs (AMD EPYC)."]}